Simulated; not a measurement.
{"formula": "KBiNiBr6", "space_group": "P312", "property": "band gap", "method": {"name": "HSE06, without phonons or spin–orbit coupling, but for the values that name the coupling", "program": "dft", "known_error": "In our tests on 44 magnetic insulators of 3d metals, HSE06 missed the measured gap, mostly an edge of absorption, by 0.7 eV on average, and was usually too wide."}, "notes": ["Whether the gap is direct is judged in the zone of the magnetic cell, which is twice as large as the crystal's primitive cell and folds its bands.", "Excitations within a partly filled d shell can absorb light far below this gap.", "That is with the moments along c, and is only an estimate, since a magnet's band edges may be other states in the two methods.", "The remaining notes are on the crystal's structure and ground state.", "r²SCAN+U+rVV10 can choose the wrong magnetic order, or give one to a crystal that really has none."], "caution": "The crystal's structure or ground state is in some doubt; see the notes after the results.", "values": {"band_gap_eV": 3.47, "gap_type": "indirect, but nearly direct", "least_direct_gap_eV": 3.49, "band_gap_with_spin_orbit_eV": 3.29, "sizes_of_the_largest_moments_within_atomic_spheres_μB": {"Ni": 1.67}}, "structure": {"cell": {"a": 7.042, "c": 6.897}, "sites": [["K", "1a", 0, 0, 0], ["Bi", "1d", "1/3", "2/3", 0.5], ["Ni", "1f", "2/3", "1/3", 0.5], ["Br", "6l", 0.3822, 0.0311, 0.7234]], "relaxed_in": "r²SCAN+U+rVV10 (U = 2.4 eV on Ni)", "starting_structure": "a calculated one from the Alexandria database"}, "ground_state": {"method": "r²SCAN+U+rVV10", "program": "dft", "energy_above_hull_meV_per_atom": 45, "band_gap_eV": 2.68, "band_gap_with_spin_orbit_eV": 2.5, "magnetic_order": "antiferromagnetic", "kind_of_order_is_decided_in_this_method": false}, "notes_on_the_results": {"notes": ["The gap with spin–orbit coupling is HSE06's, less the 0.18 eV that the coupling takes from the gap in r²SCAN+U+rVV10 on this structure.", "The remaining notes are on the crystal's structure and ground state.", "The magnetic order is undecided, since the lowest states are too close to rank with confidence."]}, "run_times": {"this_property": ["HSE06 single point with band energies (18 atoms, 18 k-points, bands at 10 k-points, spin-polarised): 2.8 min on 32 vCPUs (Intel Xeon)."]}}